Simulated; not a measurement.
{"formula": "C12H16Br2CuN4O2", "space_group": "P-1", "property": "refractive index and optical absorption", "method": {"name": "r²SCAN+rVV10 by independent particles, moved to HSE06's gap, without excitons, local fields, phonons or spin–orbit coupling", "program": "dft", "known_error": "We have no test on magnets, and in our tests on 54 other crystals with direct gaps over 1.2 eV, it missed the refractive index measured below the gap by 3% on average."}, "notes": ["The onsets share the error of HSE06's gap. In our tests on nine magnetic oxides of copper, HSE06's gap was always wider than the measured one, by 1.4 eV on average.", "The remaining notes are on the crystal's structure and ground state.", "r²SCAN binds monovalent Cu in halides too weakly against divalent Cu and the metal, by 0.3 to 0.5 eV for each Cu atom in our tests against measurement. So it makes the real CuCl, CuBr and CuI unstable, and halides with less Cu too stable.", "Without a U, the gap in r²SCAN+rVV10 of a compound with moments on an open d shell can be several times too narrow.", "r²SCAN+rVV10 can choose the wrong magnetic order, or give one to a crystal that really has none."], "caution": "Some of these results are doubtful; see the notes after them.", "values": {"refractive_index_at_long_wavelengths": 1.78, "electronic_permittivity": 3.18, "refractive_index_at_589_nm": 1.84, "refractive_index_at_589_nm_by_polarisation": {"at 14° from a": 1.71, "at 47° from c": 1.86, "at 43° from b": 1.94}, "birefringence_at_long_wavelengths": 0.222, "birefringence_at_589_nm": 0.232, "abbe_number": null, "onset_of_direct_absorption_at_1_per_μm_eV": 2.78, "onset_above_band_gap_eV": 0.08, "onset_of_direct_absorption_at_10_per_μm_eV": 4.22, "direct_absorption_at_589_nm_per_μm": 0, "efficiency_of_an_ideal_solar_cell_0.5_μm_thick_by_direct_absorption_percent": 5.7}, "structure": {"cell": {"a": 3.852, "b": 7.888, "c": 12.355, "alpha": 86.91, "beta": 84.45, "gamma": 85.05}, "sites": [["N", "2i", 0.007, 0.1653, 0.8702], ["N", "2i", 0.0628, 0.6044, 0.3063], ["H", "2i", 0.0805, 0.575, 0.7946], ["H", "2i", 0.0846, 0.6297, 0.5132], ["H", "2i", 0.1235, 1.0178, 0.2293], ["H", "2i", 0.1368, 0.3685, 0.9542], ["H", "2i", 0.2102, 0.8802, 0.6139], ["H", "2i", 0.359, 0.1286, 0.45], ["H", "2i", 0.5088, 0.703, 0.6413], ["H", "2i", 0.5182, 0.615, 0.4501], ["Cu", "1a", 0, 0, 0], ["C", "2i", 0.0316, 0.4425, 0.7886], ["C", "2i", 0.0646, 0.3301, 0.8773], ["C", "2i", 0.0768, 0.8855, 0.2237], ["C", "2i", 0.116, 0.7672, 0.3117], ["C", "2i", 0.309, 0.7021, 0.4866], ["C", "2i", 0.4241, 0.7953, 0.5781], ["O", "2i", 0.2137, 0.8273, 0.4021], ["Br", "2i", 0.4391, 0.806, 0.9044]], "relaxed_in": "r²SCAN+rVV10", "starting_structure": "a measured one from the Crystallography Open Database"}, "ground_state": {"method": "r²SCAN+rVV10", "program": "dft", "energy_above_hull_meV_per_atom": 252, "magnetic_order": "antiferromagnetic"}, "notes_on_the_results": {"notes": ["Every transition is moved up by 1.47 eV, which makes the least direct gap 2.70 eV, as in HSE06. That is also its band gap.", "The transition across r²SCAN+rVV10's least direct gap is forbidden or nearly so: its Kane energy 2|p|²/m is under 0.01 eV. The first transition at that point whose mean Kane energy is 1 eV or more lies 2.50 eV higher.", "Some polarisation reaches 1 per μm at 2.74 eV, and at 3.37 eV all of them do, a spread of 0.63 eV. The first polarisation lies at 4° from a and the last at 40° from c, 51° apart. In between, the strongest absorption falls back to 0.75 per μm, at 3.26 eV.", "Up to 10 eV, the mean ε₂, smoothed by 0.1 eV, has 6 peaks, of which the lowest in energy and the most prominent are 0.30 at 3.4 eV, 2.5 at 5.2 eV, 4.1 at 6.6 eV and 2.7 at 9.1 eV.", "The mean index rises by 0.0553 from 656 to 486 nm, for an Abbe number of 15.1, which doesn't count, since the crystal absorbs at or near those wavelengths.", "Sunlight (AM1.5G) offers 4.0 mA/cm² above the band gap of 2.70 eV, of which a film 500 nm thick on a mirror, with no reflection at its front, absorbs 2.6. With only the radiative loss of a perfect absorber with that gap, a film's efficiency would be 5.7%. That is as uncertain as the absorption near the edge.", "The shift exceeds the gap that it corrects, so the strength of the absorption near the edge is uncertain. Where that absorption is strong, the index is uncertain too, even at long wavelengths. In a magnet one shift for all transitions is crude, and those within an ion's own shell, which colour many such crystals, are missing. Local fields, which are strong in a molecule or a molecular ion, would lower the index most along its bonds, and can halve the birefringence, though they hardly changed a carbonate's."]}, "run_times": {"this_property": ["HSE06 single point with band energies (74 atoms, 12 k-points, bands at 6 k-points, spin-polarised): 47 s on 32 vCPUs (AMD EPYC).", "r²SCAN+rVV10 single point with independent-particle optics (74 atoms, 60 k-points, 308 bands, k·p interpolation between the k-points, spin-polarised): 3.4 min on 16 vCPUs (AMD EPYC).", "r²SCAN+rVV10 single point with independent-particle optics (74 atoms, 60 k-points, 1 k-point for the optics, 89 empty bands, spin-polarised): 2.0 min on 16 vCPUs (AMD EPYC).", "Together these used 1.8 vCPU-hours."]}}